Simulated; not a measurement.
{"formula": "Sr2TaIr4Ge3", "space_group": "P-4m2", "property": "orbital make-up of the electronic states", "method": {"name": "r²SCAN, with Löwdin's projections of the states", "program": "our DFT code", "known_error": "In our tests on 61 crystals, our DFT code and VASP agreed within 0.05 eV on a centre and 1 point on a share nine times in ten, but another choice of orbitals often changes a share by 10 to 60% of itself, and typically moves a centre by 0.1 eV, or by 0.3 for an early metal's d and 0.7 for a metal's p."}, "notes": ["Our DFT code projects the states on free atoms' orbitals, made orthogonal by Löwdin's method, and our own script averages over energy, so counts and shares are approximate.", "A shell's centre is the mean energy of the middle 80% of its filled states, over all its element's atoms, and its marks are the means around their 10% and 90% points. Its count includes its share of the bonds, so a formally empty shell has one too.", "Energies are from the Fermi level, and states are counted down to −12 eV, or −17 for Ta 5d, Ge 4s and Ge 4p. A shell may have gaps between its marks, so its centre is a mean and needn't be a level. Weight in a distant band can pull a mark far out, and the centre too.", "Densities of states are of both spins, and are converged to about 5%, except beside narrow peaks and in dips. Those at the Fermi level are averaged over about 0.1 eV, so beside a steep edge they take in its tail.", "The rest of the states lies in shells that aren't named, such as most elements' outer s, or in no orbital, as between the atoms. Most metals' empty p shells aren't projected on, so their neighbours' counts and shares take in part of that weight.", "The empty d shell of Sr is projected on for the shares, and not for the counts.", "The d shell of Sr is wide enough to take in part of the neighbours' states, so its weight at the Fermi level can be too high.", "These states are calculated without spin–orbit coupling, which would split Ir 5d and Ta 5d."], "structure": {"cell": {"a": 4.221, "c": 10.798}, "sites": [["Sr", "2g", 0, 0.5, 0.2609], ["Ta", "1a", 0, 0, 0], ["Ir", "1c", 0.5, 0.5, 0.5], ["Ir", "1d", 0, 0, 0.5], ["Ir", "2g", 0, 0.5, 0.866], ["Ge", "1b", 0.5, 0.5, 0], ["Ge", "2g", 0, 0.5, 0.6227]], "relaxed_in": "r²SCAN", "starting_structure": "a calculated one from the Alexandria database"}, "values": {"filled_shells": {"Ta 5d": {"electrons_per_atom": 3.9, "centre_eV": -3.22, "lower_mark_eV": -5.6, "upper_mark_eV": -0.6}, "Ir 5d": {"electrons_per_atom": 8.2, "centre_eV": -3.17, "lower_mark_eV": -5.1, "upper_mark_eV": -1.4}, "Ge 4s": {"electrons_per_atom": 1.5, "centre_eV": -9.57, "lower_mark_eV": -10.7, "upper_mark_eV": -4.1}, "Ge 4p": {"electrons_per_atom": 3.0, "centre_eV": -3.99, "lower_mark_eV": -6.0, "upper_mark_eV": -0.9}}, "states_at_the_fermi_level_per_eV_per_atom": 0.54, "mean_states_per_eV_per_atom_in_ranges_from_the_fermi_level": {"−1.5 to 0 eV": 0.46, "−0.3 to 0 eV": 0.42, "0 to 0.3 eV": 0.65, "0 to 1.5 eV": 0.5}, "shares_at_the_fermi_level_percent": {"Ir 5d": 34, "Ge 4p": 20, "Ta 5d": 18, "Sr 4d": 17, "Ge 4s": 2, "the rest": 8}, "states_at_the_fermi_level_per_eV_per_atom_of_its_element": {"Sr 4d": 0.48, "Ta 5d": 0.96, "Ir 5d": 0.47, "Ge 4s": 0.037, "Ge 4p": 0.37}}, "ground_state": {"method": "r²SCAN", "program": "our DFT code", "energy_above_hull_meV_per_atom": 80, "magnetic_order": "none"}, "notes_on_the_results": {"notes": ["Within 1.5 eV of the Fermi level the density of states, per eV and atom and averaged over about 0.1 eV, is highest (0.73) at +0.65 eV. Within 1.5 eV of the Fermi level it is lowest (0.23) at +1.05 eV."]}, "run_times": {"this_property": ["Our DFT code, r²SCAN single point with density of states, 2 runs (10 atoms, 324 k-points, 1,536-point k-mesh for the density of states): 27 to 28 s each on 16 vCPUs (AMD EPYC).", "Of these, the runs added for the analysis of the shells (methods run: r²SCAN) used 7.5 vCPU-minutes.", "Of these, the runs added for the analysis of the Fermi level (methods run: r²SCAN) used 7.2 vCPU-minutes.", "A calculation may also rest on runs that weren't added for it."]}}